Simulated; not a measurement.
{"formula": "NaV3F10", "space_group": "C2/c", "property": "magnetic ground state among collinear orders", "method": {"name": "r²SCAN+U (U = 1 eV on V)", "program": "dft", "known_error": "On oxides and halides with a U in our tests, it told rightly whether a magnet has a net moment or is an antiferromagnet in 158 of 184, missed measured ordered moments by 0.3 μB on average, and gave an order to 10 of 11 that really have none. Its competing phases and elements may have used any of our builds. Put on one zero, their energies agreed within 0.13 meV per atom in nine of ten, but about one magnetic run in fifty ended in another state."}, "notes": ["The moments are spins alone, and a site's is that within a sphere whose radius is about 0.4 of its atom's shortest bond.", "A label such as V2 counts that element's sites, in the structure's order.", "In our tests on five chlorides and bromides, the gap in r²SCAN with a U was up to 1.5 eV too narrow. We have tested no fluoride, whose gap may be several eV too narrow.", "With a U, an order of the d orbitals can distort a crystal far more than it really does."], "caution": "Some of these results are doubtful; see the notes after them.", "values": {"magnetic_order": "ferromagnetic", "kind_of_order_is_decided_in_this_method": true, "net_moment_μB_per_formula_unit": 6.0, "magnetisation_T": 0.37, "site_moments_μB": {"V2": 1.55, "V3": 1.46, "V1": 1.46}, "list_of_orders_from_another_structure_or_filling": [{"order": "parallel spins", "energy_meV_per_magnetic_atom": 0}, {"order": "spins opposed in 1/3 of the V–V pairs at 3.74 Å, none at 3.91 Å and 1/4 at 5.40 Å", "energy_meV_per_magnetic_atom": 3.3}, {"order": "spins opposed in 1/3 of the V–V pairs at 3.74 Å, none at 3.91 Å and half at 5.40 Å", "energy_meV_per_magnetic_atom": 3.7}, {"order": "spins opposed in 2/3 of the V–V pairs at 3.74 Å, none at 3.91 Å and half at 5.40 Å", "energy_meV_per_magnetic_atom": 6.5}]}, "structure": {"cell": {"a": 7.471, "b": 15.676, "c": 7.473, "beta": 119.98}, "sites": [["Na", "4e", 0, 0.1239, 0.25], ["V", "4e", 0, 0.3744, 0.25], ["V", "4e", 0, 0.6235, 0.25], ["V", "4e", 0, 0.8729, 0.25], ["F", "4e", 0, 0.2587, 0.25], ["F", "4e", 0, 0.5011, 0.25], ["F", "4e", 0, 0.7468, 0.25], ["F", "4e", 0, 0.989, 0.25], ["F", "8f", 0.0899, 0.3797, 0.5406], ["F", "8f", 0.1984, 0.1281, 0.6573], ["F", "8f", 0.2117, 0.1274, 0.0511]], "relaxed_in": "r²SCAN+U (U = 1 eV on V)", "starting_structure": "a calculated one from the Alexandria database"}, "ground_state": {"method": "r²SCAN+U", "program": "dft", "energy_above_hull_meV_per_atom": 8}, "notes_on_the_results": {"notes": ["By their coarse meshes of k-points, the list's energies can be several meV off.", "The runs in the list of orders had another structure, spin state or filling of the orbitals than the ground state, so their energies don't measure the coupling of its spins.", "The crystal's relaxation began in space group Fddd with 28 atoms in the primitive cell, and didn't keep that symmetry.", "The pairs that F bridges at over 140° are V–F–V at 3.74 Å (144 to 146°) and 3.91 Å (180°).", "This is the lowest state found from 13 collinear starts. The list's distances and energies, per V, are from rougher runs with fewer k-points, on the structure to which parallel spins first relaxed. With the two compared states relaxed and with the full k-points, the best other state of short period (spins opposed in none of the pairs at 3.74 Å, all at 3.91 Å and all at 5.40 Å) lies 4.6 meV per V higher. An order that turns over less often, as with two layers up and two down, or unevenly, as with one spin in four, lies closer to parallel spins, at +3.3 meV per V in the rougher runs, but isn't counted as the best other state. The list leaves out further states, from +6.8 up.", "Parallel spins gain 30 meV per V by a distortion that changes the crystal's symmetry, to which an opposed order led, and the comparison allows for that.", "The electrons with a U may settle in several states, and this is the lowest that a search found in this cell. The orbitals with a U have less symmetry than the starting structure, and the atoms were free to follow."]}}